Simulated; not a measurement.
{"formula": "La2ZnPdO6", "space_group": "P2_1/c", "property": "elastic stiffness", "method": {"name": "r²SCAN, from the stresses under strains of about 1% with the atoms relaxed, at 0 K", "program": "dft", "known_error": "In our tests of r²SCAN on semiconductors and insulators without moments, the bulk modulus was typically 6% from the measured one (167 crystals), and the shear modulus 4%, mostly too high (57)."}, "notes": ["The constants are the independent ones, in Voigt's notation, with x along a and y in the plane of a and b.", "The first three moduli are a polycrystal's, as Hill's means of Reuss's and Voigt's bounds, and they give the sound speeds and the Debye temperature. The hydrostatic bulk modulus is a single crystal's, in the limit of zero pressure. The minimum conductivity is Cahill's estimate of what vibrations alone would carry in the same solid fully disordered, at high temperature, and isn't the crystal's.", "An elastically stable crystal can still have unstable vibrations.", "The remaining notes are on the crystal's structure and ground state.", "The gap of an oxide of Zn, Cd, In or tetravalent Sn in r²SCAN is often half the real one."], "values": {"bulk_modulus_GPa": 160, "shear_modulus_GPa": 59.6, "young_modulus_GPa": 159, "poisson_ratio": 0.33, "elastically_stable": true, "elastic_constants_GPa": {"C11": 249, "C12": 132, "C13": 135, "C22": 192, "C23": 115, "C33": 254, "C44": 73.3, "C55": 63.7, "C66": 63.5, "C15": -6.9, "C25": -3.2, "C35": 6.2, "C46": -4.8}, "density_g_per_cm3": 7.27, "hydrostatic_bulk_modulus_GPa": 158, "bulk_modulus_bounds_GPa": [158, 162], "shear_modulus_bounds_GPa": [58.3, 60.9], "universal_anisotropy_index": 0.25, "bulk_over_shear_modulus": 2.68, "young_moduli_along_x_y_z_GPa": [141, 111, 163], "linear_compressibilities_along_x_y_z_per_TPa": [1.35, 3.23, 1.75], "longitudinal_sound_speed_km_per_s": 5.74, "transverse_sound_speed_km_per_s": 2.86, "mean_sound_speed_km_per_s": 3.21, "debye_temperature_K": 413, "minimum_lattice_thermal_conductivity_W_per_m_K": 1.2}, "structure": {"cell": {"a": 5.583, "b": 5.652, "c": 9.673, "beta": 125.22}, "sites": [["La", "4e", 0.2594, 0.0451, 0.7496], ["Zn", "2a", 0, 0, 0], ["Pd", "2d", 0.5, 0, 0.5], ["O", "4e", 0.169, 0.0186, 0.253], ["O", "4e", 0.2573, 0.7064, 0.0448], ["O", "4e", 0.3409, 0.213, 0.0456]], "relaxed_in": "r²SCAN", "starting_structure": "a calculated one from the Alexandria database"}, "ground_state": {"method": "r²SCAN", "program": "dft", "energy_above_hull_meV_per_atom": 0, "magnetic_order": "none"}, "run_times": {"this_property": ["r²SCAN relaxation in a fixed cell for the elastic constants, 9 runs (20 atoms, 72 k-points): from 13 s (4 steps) to 27 s (5 steps) on 16 vCPUs (AMD EPYC), summing to 2.5 min."]}}